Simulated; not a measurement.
{"formula": "Ga8BiAs7", "space_group": "F-43m", "property": "second-order optical susceptibility", "method": {"name": "r²SCAN perturbation theory to third order, for the electrons at low frequency with the ions held", "program": "The DFT code, with our own scripts for the figures over directions", "known_error": "The error of these figures isn't known, since our tests against measurement counted no such run."}, "notes": ["The response has local fields but no excitons, and keeps r²SCAN's own gap, which is about 0.2 eV on its k-mesh, though a mesh can miss the band edges.", "A direction in square brackets is a lattice vector's.", "The remaining notes are on the crystal's structure and ground state.", "Without spin–orbit coupling, the gap in r²SCAN of a compound of Pb, Bi or Po can be far wider than the real one, as it is in PbTe and Bi₂Te₃.", "With spin–orbit coupling a gap in r²SCAN is usually too narrow, so it needn't be nearer the real one than the gap without."], "caution": "Some of these results are doubtful; see the notes after them.", "structure": {"cell": {"a": 11.507}, "sites": [["Ga", "16e", 0.1312, 0.1312, 0.1312], ["Ga", "16e", 0.6246, 0.6246, 0.6246], ["Bi", "4a", 0, 0, 0], ["As", "4b", 0.5, 0.5, 0.5], ["As", "24g", 0.0001, 0.25, 0.25]], "relaxed_in": "r²SCAN", "starting_structure": "an ordered model of a disordered alloy, made by putting other elements into a structure from the Materials Project or the Crystallography Open Database and relaxing it with the learned potential PET-OMat"}, "values": {"powder_d_pm_per_V": null, "largest_d_with_pump_and_harmonic_polarised_alike_pm_per_V": null}, "ground_state": {"method": "r²SCAN", "program": "dft", "energy_above_hull_meV_per_atom": 37, "magnetic_order": "none"}, "notes_on_the_results": {"notes": ["This run failed a check, so its figures are only in these notes, as calculated, and aren't given as values. In r²SCAN the gap is only 0.22 eV, under our limit of 0.3 eV, below which a response of third order may be far off. In r²SCAN the least direct gap is only 0.22 eV, under our limit of 0.7 eV, below which a response of third order depends strongly on the gap, and may not be converged.", "d = χ⁽²⁾/2 in pm/V, with x, y and z along a, b and c: d₁₄ = −314, and symmetry gives the rest.", "Kurtz and Perry's root mean square over orientations, as for a powder, is 265 pm/V. With the pump and its harmonic polarised alike, d reaches 362 pm/V, along [111].", "The electrons' refractive index at low frequency is 3.740. Miller's ratio, the powder's d over the cube of the mean susceptibility of 13.0, is 0.121 pm/V. The run bounds its own numerical error at 1.97 pm/V in an entry of d.", "Spin–orbit coupling, which this response leaves out, closes the crystal's calculated gap, and if it closes the real one these values don't hold."]}, "run_times": {"this_property": ["r²SCAN DFPT Raman tensors and χ⁽²⁾ with their ground state (16 atoms, 3×3×3 k-mesh, 6×6×6 k-mesh for the density and further k-points of its own for the field's response): 18 min on 16 vCPUs (AMD EPYC)."]}}